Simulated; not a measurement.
{"title": "H* + H* → H₂(g), at two neighbouring top atoms (Ga–H and Ga–H) on H-covered GaN(0001), with one Al atom in the nearest like top site that isn't bonded to the site", "sort": "recombinative desorption", "process": "epitaxy on GaN from the vapour, or its doping, pretreatment or contamination", "equation": "H* + H* → H₂(g)", "surface": "H-covered GaN(0001), with one Al atom in the nearest like top site that isn't bonded to the site: the face that ends in Ga. Three top atoms in four bear H. The site is two neighbouring top atoms (Ga and Ga), which each bear H. In the equation, * marks a group on the surface.", "series": [{"series": "recombinative desorption, as a guest atom changes (reaction: H* + H* → H₂(g); crystal: GaN; face: (0001); cover of the other sites: H; at two neighbouring top atoms (Ga–H and Ga–H), with one top atom in four uncovered)", "what_changes": "a guest atom", "here": "with one Al atom in the nearest like top site that isn't bonded to the site"}, {"series": "recombinative desorption, as the reaction changes (crystal: GaN; face: (0001); cover of the other sites: H; site: two neighbouring top atoms; a guest atom: with one Al atom in the nearest like top site that isn't bonded to the site)", "what_changes": "the reaction", "here": "H* + H* → H₂(g), at two neighbouring top atoms (Ga–H and Ga–H), with one top atom in four uncovered"}], "method": {"slab": "The slab has 8 atomic layers, and was built at the bulk's r²SCAN+rVV10 lattice constants. Its lowest two layers are held, as is the underside's ending of H on three dangling bonds in four and BF₃ on the fourth. The top's reconstruction and cover were chosen, and weren't tested against others. For this record DFT relaxed all but the 45 held atoms of the slab's 126 (AlGa₄₇B₃N₄₈H₁₈F₉), in a periodic cell of 11.01 by 11.01 Å at 120° (1.05 nm²) that is 25 Å high.", "dft": "Plane-wave PAW DFT in our DFT code, with a cutoff of 570 eV (around which the plane waves fade out), a 2×2 mesh of k-points shifted from Γ by 0.5 and 0.5 of a step, Gaussian smearing of 0.02 eV and a dipole correction. Each gas is one molecule in a box, at the same cutoff. Structures were converged on r²SCAN+rVV10's own forces, to 0.03 eV/Å unless a doubt says otherwise, by our optimiser, in which a learned potential only chooses the next point. Each energy is then a single point with a search for lower electronic states, magnetic ones included. The values in HSE06-D3(BJ), rev-vdW-DF2 and RPBE are such single points on r²SCAN+rVV10's structures, and not those methods' own minima or saddles. RPBE has no dispersion term, so can put a state that dispersion binds, as it does a large adsorbed molecule, far too high. The values on a finer k-mesh are single points on the same structures. VASP 6.6.1 repeated r²SCAN+rVV10's single points, with its own PAW datasets and a cutoff of 600 eV.", "search": "Paths were searched with the potential PET-MAD (PET-MAD-S 1.6, learned from r²SCAN without spin), with D3(BJ) added. From 1 choice of reacting atoms it relaxed 95 poses with the bonds half made, tried to climb from 1 of them to saddles, and drove the bonds from 10 other starts, and found 11 paths, repeats included. One of the lowest paths was then tried in DFT. Each saddle has a negative curvature in DFT, and was followed down on both sides. A lower path, or another reaction altogether, may exist.", "zero_point_terms": "They are harmonic, from the vibrations of 9 atoms at and around the reacting bonds, with all the others held. Each is for r²SCAN+rVV10's own states, and needn't suit a method whose value is between others."}, "known_errors": ["This sort of step missed our check against measurements. Against 6 measured barriers to the desorption of H₂ from Si, Ge and diamond, and of HCl and HBr from Ge, with zero-point terms added and the lowest of our mechanisms for each, r²SCAN+rVV10 was off by 0.33 eV on average (15% of their mean size), and too high in 4. On the same structures the error was 0.34 eV (15%) in HSE06-D3(BJ), 0.43 eV (19%) in rev-vdW-DF2, 0.49 eV (21%) in RPBE. Of 8 differences over 0.3 eV between those cases, r²SCAN+rVV10 had the right sign in 8, and was off by 0.63 eV (39%) on average. Most of the references rest on desorption peaks with an assumed prefactor, and are uncertain by about 15%. The largest misses, on diamond, are each for one mechanism. ", "In 94 random steps of this kind, a second search with two to four times the tries found a path more than 0.1 eV lower, or one with no barrier, in 6, where barriers averaged 1.0 eV. Six slower ones hadn't ended, and neither search can find a mechanism that wasn't among its routes.", "On our structures, mostly of non-metals, VASP's single points repeated 133 of r²SCAN+rVV10's barriers to 0.008 eV on average (1% of their mean size), and 159 reaction energies to 0.012 eV (1%). A finer k-mesh moved such values by under 0.01 eV on average (under 1%), and by 0.17 eV at most.", "Energies are electronic ones, extrapolated to no smearing, with no zero-point, thermal or entropy terms and no spin–orbit coupling. They hold for this slab and coverage, and the slab's size wasn't varied for this case."], "reacting_bonds": {"site_and_mechanism": "the two groups join and leave", "bonds_to_form": ["H125–H126"], "bonds_to_break": ["Ga6–H125", "Ga3–H126"]}, "outcome": "One saddle was found on the path.", "values": [{"quantity": "barrier", "definition": "The energy of the saddle less that of the surface before the step.", "eV": {"r²SCAN+rVV10": 2.54, "HSE06-D3(BJ)": 2.67, "rev-vdW-DF2": 2.39, "RPBE": 2.32, "r²SCAN+rVV10 on a finer k-mesh": 2.54, "r²SCAN+rVV10 in VASP": 2.52}, "agreement": "The slab's 3 methods with dispersion span 0.28 eV, or 11% of r²SCAN+rVV10's value.", "zero_point_term_to_add_eV": {"r²SCAN+rVV10": -0.09}}, {"quantity": "reverse barrier", "definition": "The energy of the saddle less that of the path's end.", "eV": {"r²SCAN+rVV10": 0.38, "HSE06-D3(BJ)": 0.36, "rev-vdW-DF2": 0.33, "RPBE": 0.3, "r²SCAN+rVV10 on a finer k-mesh": 0.38, "r²SCAN+rVV10 in VASP": 0.38}, "agreement": "The slab's 3 methods with dispersion span 0.05 eV, or 13% of r²SCAN+rVV10's value.", "zero_point_term_to_add_eV": {"r²SCAN+rVV10": -0.02}}, {"quantity": "reaction energy", "definition": "The energy of the products apart less that of the surface before the step. It's negative where the step releases energy. The surface after is the lowest of 2 relaxed forms.", "eV": {"r²SCAN+rVV10": 2.4, "HSE06-D3(BJ)": 2.55, "rev-vdW-DF2": 2.21, "RPBE": 1.97, "r²SCAN+rVV10 on a finer k-mesh": 2.4, "r²SCAN+rVV10 in VASP": 2.38}, "agreement": "The slab's 3 methods with dispersion agree on the sign, and span 0.34 eV, or 14% of r²SCAN+rVV10's value. RPBE, without dispersion, has the same sign as r²SCAN+rVV10.", "zero_point_term_to_add_eV": {"r²SCAN+rVV10": -0.14}}, {"quantity": "reaction energy before anything leaves", "definition": "The energy of the path's end less that of the surface before the step.", "eV": {"r²SCAN+rVV10": 2.16, "HSE06-D3(BJ)": 2.3, "rev-vdW-DF2": 2.06, "RPBE": 2.02, "r²SCAN+rVV10 on a finer k-mesh": 2.16, "r²SCAN+rVV10 in VASP": 2.15}, "agreement": "The slab's 3 methods with dispersion agree on the sign, and span 0.24 eV, or 11% of r²SCAN+rVV10's value. RPBE, without dispersion, has the same sign as r²SCAN+rVV10.", "zero_point_term_to_add_eV": {"r²SCAN+rVV10": -0.07}}, {"quantity": "desorption energy of what leaves", "definition": "The energy of the products apart less that of the path's end. It includes the surface's relaxation afterwards, and no barrier to it was searched for.", "eV": {"r²SCAN+rVV10": 0.23, "HSE06-D3(BJ)": 0.25, "rev-vdW-DF2": 0.15, "RPBE": -0.06, "r²SCAN+rVV10 on a finer k-mesh": 0.23, "r²SCAN+rVV10 in VASP": 0.23}, "agreement": "The slab's 3 methods with dispersion agree on the sign, and span 0.10 eV, or 43% of r²SCAN+rVV10's value. RPBE, without dispersion, has the opposite sign to r²SCAN+rVV10.", "zero_point_term_to_add_eV": {"r²SCAN+rVV10": -0.08}}], "rate_constants": {"about": "log₁₀ of rates in s⁻¹ over one saddle at one site, by harmonic transition-state theory. Each takes its method's energies, and r²SCAN+rVV10's quantum vibrations of the atoms that the zero-point terms cover, with those under 50 cm⁻¹ raised to that. The spread is that of the methods with dispersion. It isn't the whole error, since tunnelling, other paths, anharmonic motion and the other atoms' entropy are left out. None is given where a barrier is too low for the theory, or from a molecule that the method binds by under 3kT. They haven't been checked against measurements, and aren't rates of growth or etching.", "tables": [{"of": "From the surface before the step over the saddle.", "rates": [{"celsius": 700, "log10_per_second": {"r²SCAN+rVV10": 1.4, "HSE06-D3(BJ)": 0.8, "rev-vdW-DF2": 2.2, "RPBE": 2.6}, "spread_in_decades": 1.4}, {"celsius": 900, "log10_per_second": {"r²SCAN+rVV10": 3.7, "HSE06-D3(BJ)": 3.2, "rev-vdW-DF2": 4.4, "RPBE": 4.6}, "spread_in_decades": 1.2}, {"celsius": 1100, "log10_per_second": {"r²SCAN+rVV10": 5.3, "HSE06-D3(BJ)": 4.9, "rev-vdW-DF2": 5.9, "RPBE": 6.1}, "spread_in_decades": 1.0}]}]}, "states": {"about": "All of these are r²SCAN+rVV10's, unless a key names another method. An atom's number is its place in the cell, and a bonded neighbour is any atom within about 1.3 times the sum of the covalent radii, which at a saddle can be a mere contact. Energies count from the surface before the step, with any arriving gas far away. An imaginary wavenumber is from DFT's curvature along a direction that the optimiser's model gave, so its size is a lower limit. Stiff vibrations are the harmonic ones above 1300 cm⁻¹, of the atoms around the reacting bonds alone. Atoms' moments are Hirshfeld's. A slab's gap and edges are those of the whole thin slab at its k-points, surface states and underside included, so they aren't the material's own. Those points omit Γ, so they can overstate even the slab's gap, and serve only to compare states. Where a molecule has no bound empty level, its LUMO is a state of its box. The dipole is the whole cell's, and is positive where its positive end is on top.", "in_order": [{"state": "the surface before the step", "is": "a minimum", "energy_eV": 0.0, "lengths_Å": {"H125–H126": 3.18, "Ga6–H125": 1.55, "Ga3–H126": 1.55}, "stiff_vibrations_per_cm": [1992, 2001], "bonded_neighbours_Å": {"Ga3": "H126 1.55, N17 1.96, N15 1.99, N13 1.99", "Ga6": "H125 1.55, N17 1.96, N20 1.99, N16 2.00", "H125": "Ga6 1.55", "H126": "Ga3 1.55"}, "bader_charges_e": {"Ga3": 1.49, "Ga6": 1.49, "H125": -0.36, "H126": -0.37}, "gap_eV": {"r²SCAN+rVV10": 3.27, "HSE06-D3(BJ)": 4.17}, "band_edges_from_the_vacuum_eV": {"r²SCAN+rVV10": {"highest_filled": -7.28, "lowest_empty": -4.01}, "HSE06-D3(BJ)": {"highest_filled": -7.81, "lowest_empty": -3.63}}, "dipole_e_Å": 0.57}, {"state": "the path's start", "is": "a minimum", "energy_eV": 0.0, "lengths_Å": {"H125–H126": 3.18, "Ga6–H125": 1.55, "Ga3–H126": 1.55}}, {"state": "the saddle", "is": "a saddle", "energy_eV": 2.54, "lengths_Å": {"H125–H126": 0.78, "Ga6–H125": 2.43, "Ga3–H126": 2.39}, "angles_deg": {"Ga6–H125–H126": 119, "Ga3–H126–H125": 122}, "imaginary_wavenumber_per_cm": 399, "stiff_vibrations_per_cm": [3645], "bonded_neighbours_Å": {"Ga3": "N17 1.98, N15 1.99, N13 2.00", "Ga6": "N17 1.98, N20 1.99, N16 2.01", "H125": "H126 0.78", "H126": "H125 0.78"}, "bader_charges_e": {"Ga3": 1.15, "Ga6": 1.15, "H125": -0.03, "H126": -0.04}, "moments_muB": {"cell": 0.0, "Ga3": -0.48, "Ga6": 0.48}, "gap_eV": {"r²SCAN+rVV10": 1.19, "HSE06-D3(BJ)": 1.7}, "dipole_e_Å": 0.64}, {"state": "the path's end", "is": "a minimum", "energy_eV": 2.16, "lengths_Å": {"H125–H126": 0.76, "Ga6–H125": 3.6, "Ga3–H126": 3.6}, "stiff_vibrations_per_cm": [4187], "bonded_neighbours_Å": {"Ga3": "N17 1.97, N13 1.99, N15 2.01", "Ga6": "N17 1.97, N16 2.00, N20 2.01", "H125": "H126 0.76", "H126": "H125 0.76"}, "bader_charges_e": {"Ga3": 1.12, "Ga6": 1.12, "H125": 0.02, "H126": 0.0}, "moments_muB": {"cell": 0.0, "Ga3": -0.52, "Ga6": 0.52}, "gap_eV": {"r²SCAN+rVV10": 1.39, "HSE06-D3(BJ)": 1.89}, "dipole_e_Å": 0.71}, {"state": "the surface after the step", "is": "a minimum", "bonded_neighbours_Å": {"Ga3": "N17 1.97, N13 1.99, N15 2.01", "Ga6": "N17 1.97, N16 2.00, N20 2.01"}, "bader_charges_e": {"Ga3": 1.12, "Ga6": 1.12}, "moments_muB": {"cell": 0.0, "Ga3": -0.51, "Ga6": 0.51}, "gap_eV": {"r²SCAN+rVV10": 1.35, "HSE06-D3(BJ)": 1.84}, "band_edges_from_the_vacuum_eV": {"r²SCAN+rVV10": {"highest_filled": -5.38, "lowest_empty": -4.03}, "HSE06-D3(BJ)": {"highest_filled": -5.55, "lowest_empty": -3.71}}, "dipole_e_Å": 0.61}, {"state": "the leaving gas", "is": "a molecule of H₂", "lengths_Å": {"H125–H126": 0.74}, "stiff_vibrations_per_cm": [4434], "bonded_neighbours_Å": {"H125": "H126 0.74", "H126": "H125 0.74"}, "bader_charges_e": {"H125": 0.0, "H126": 0.0}, "homo_lumo_gap_eV": {"r²SCAN+rVV10": 10.91, "HSE06-D3(BJ)": 11.49}}]}, "structures": {"about": "Positions in Å of the reacting groups and the atoms that hold them, with the vacuum along +z. The slab is periodic in its plane, so two bonded atoms may be printed a cell apart. The minima and saddles are r²SCAN+rVV10's.", "the path's start": "Ga3 0.93 1.61 16.52; Ga6 3.65 3.17 16.52; N13 1.82 0.00 15.77; N15 -0.91 1.57 15.76; N16 4.63 1.61 15.76; N17 1.84 3.18 15.76; N20 4.60 4.75 15.76; H125 3.67 3.17 18.07; H126 0.91 1.58 18.07", "the saddle": "Ga3 0.89 1.60 16.53; Ga6 3.68 3.20 16.53; N13 1.82 0.00 15.77; N15 -0.94 1.56 15.75; N16 4.64 1.60 15.76; N17 1.84 3.17 15.79; N20 4.62 4.77 15.75; H125 3.00 1.90 18.47; H126 2.32 1.53 18.45", "the path's end": "Ga3 0.96 1.62 16.53; Ga6 3.63 3.15 16.52; N13 1.83 -0.01 15.77; N15 -0.90 1.56 15.78; N16 4.63 1.59 15.76; N17 1.82 3.21 15.74; N20 4.60 4.74 15.78; H125 4.12 0.10 18.36; H126 3.44 -0.24 18.36"}, "run_times": ["relaxations with the learned potential PET-MAD and D3(BJ) (126 atoms): 40 s on 8 vCPUs (AMD EPYC).", "search for the step's paths with the learned potential PET-MAD and D3(BJ) (126 atoms): 821 s on 16 vCPUs (AMD EPYC).", "r²SCAN+rVV10 relaxation in our DFT code, with the learned potential PET-MAD choosing the steps, 4 runs (124 to 126 atoms): 135 to 436 s each on 16 vCPUs (AMD EPYC).", "r²SCAN+rVV10 single point in our DFT code, with a search for lower electronic states, 9 runs (124 to 126 atoms): 200 to 640 s each on 16 vCPUs (AMD EPYC, Intel Xeon).", "r²SCAN+rVV10 search for saddles and their ends in our DFT code, with the learned potential PET-MAD choosing the steps (126 atoms): 2,750 s on 16 vCPUs (AMD EPYC).", "r²SCAN+rVV10 relaxation of a molecule in our DFT code, with the learned potential PET-MAD choosing the steps (2 atoms): 19 s on 8 vCPUs (Intel Xeon).", "r²SCAN+rVV10 single point of a molecule in our DFT code, with a search for lower electronic states, 2 runs (2 atoms): 32 to 42 s each on 8 vCPUs (AMD EPYC).", "rev-vdW-DF2 single point of a molecule in our DFT code, with a search for lower electronic states (2 atoms): 15 s on 8 vCPUs (AMD EPYC).", "RPBE single point of a molecule in our DFT code, with a search for lower electronic states (2 atoms): 8 s on 8 vCPUs (AMD EPYC).", "HSE06-D3(BJ) single point of a molecule in our DFT code, with a search for lower electronic states (2 atoms): 21 s on 8 vCPUs (Intel Xeon).", "rev-vdW-DF2 single point in our DFT code, with a search for lower electronic states (126 atoms): 163 s on 16 vCPUs (AMD EPYC).", "RPBE single point in our DFT code, with a search for lower electronic states (126 atoms): 101 s on 16 vCPUs (AMD EPYC).", "HSE06-D3(BJ) single point in our DFT code, with a search for lower electronic states (126 atoms): 23 s on one H200.", "rev-vdW-DF2 single points on 3 structures in our DFT code, with a search for lower electronic states (126 atoms): 1,330 s on 16 vCPUs (Intel Xeon).", "RPBE single points on 3 structures in our DFT code, with a search for lower electronic states (126 atoms): 733 s on 16 vCPUs (AMD EPYC).", "HSE06-D3(BJ) single points on 3 structures in our DFT code, with a search for lower electronic states (126 atoms): 65 s on one H200.", "r²SCAN+rVV10 single points on 3 structures in our DFT code, with a search for lower electronic states (126 atoms): 1,177 s on 32 vCPUs (AMD EPYC).", "r²SCAN+rVV10 force constants by finite differences in our DFT code, 4 runs (124 to 126 atoms): 1,086 to 4,126 s each on 16 vCPUs (AMD EPYC).", "r²SCAN+rVV10 force constants by finite differences in our DFT code (2 atoms): 47 s on 8 vCPUs (AMD EPYC)."]}